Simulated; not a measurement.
{"formula": "Ba2ScRhO6", "space_group": "Fm-3m", "property": "relaxed structure and formation energy", "method": {"name": "r²SCAN", "program": "dft", "known_error": "On oxides and halides in our tests, it missed measured formation enthalpies by 0.07 eV per atom and volumes by 1% on average. Its competing phases and elements may have used one too. Put on one zero, their energies agreed within 0.13 meV per atom in nine of ten, but about one magnetic run in fifty ended in another state."}, "notes": ["A learned potential took the relaxation's first steps, and DFT finished it. No distortion of lower symmetry was looked for, except any that an order of spins or orbitals brings, so the crystal may be unstable against one.", "The hull is built from a list of measured and predicted phases of these elements, in the same method. Most of those were relaxed by a learned potential and then loosely by DFT, which in a few left the potential's cell as it was.", "In our tests the cohesive energies of 22 transition metals missed by 0.4 eV per atom on average, and a compound carries its elements' errors in proportion.", "The states at the Fermi level are averaged over about 0.1 eV.", "The formation energy is relative to bcc Ba, hcp Sc (ferromagnetic in r²SCAN, unlike the real metal; the moments lower that metal by about 40 meV per Sc atom), fcc Rh and O₂ molecules.", "Our list of phases has no other structure of this formula, so none was compared.", "Without a U, r²SCAN can turn an insulating oxide or halide with moments into a metal.", "The calculation leaves out spin–orbit coupling, which is strong on Rh, and can change or remove the moments, and with them the order and any gap.", "r²SCAN can give a metal moments that are too large, or that the real one lacks, and can choose the wrong order."], "caution": "Some of these results are doubtful; see the notes after them.", "structure": {"cell": {"a": 8.126}, "sites": [["Ba", "8c", 0.25, 0.25, 0.25], ["Sc", "4a", 0, 0, 0], ["Rh", "4b", 0.5, 0.5, 0.5], ["O", "24e", 0.2579, 0, 0]], "relaxed_in": "r²SCAN", "before_relaxation": {"source": "a calculated one from the Alexandria database", "space_group": "Fm-3m", "cell": {"a": 8.229}, "sites": [["Ba", "8c", 0.25, 0.25, 0.25], ["Sc", "4a", 0, 0, 0], ["Rh", "4b", 0.5, 0.5, 0.5], ["O", "24e", 0.2567, 0, 0]]}}, "values": {"formation_energy_eV_per_atom": -2.584, "energy_above_hull_meV_per_atom": 0, "cohesive_energy_eV_per_atom": 5.64, "band_gap_eV": 0.0, "states_at_fermi_level_per_eV_per_atom": 0.32, "unenhanced_sommerfeld_coefficient_mJ_per_K2_per_mol_of_atoms": 0.76, "density_g_per_cm3": 6.42, "volume_Å3_per_atom": 13.41, "magnetic_order": "ferromagnetic", "kind_of_order_is_decided_in_this_method": true, "net_moment_μB_per_formula_unit": 2.0, "dimensions_of_bonding": 3, "is_polar": false, "nearest_neighbours_Å": {"Rh–O": 1.97, "Sc–O": 2.1, "Ba–O": 2.87}, "neighbours": {"Ba": "12 O at 2.87 Å [BaO₁₂ cuboctahedron]", "Sc": "6 O at 2.10 Å [ScO₆ octahedron]", "Rh": "6 O at 1.97 Å [RhO₆ octahedron]", "O": "1 Rh at 1.97 Å, 1 Sc at 2.10 Å (Rh–O–Sc 180°) and 4 Ba at 2.87 Å"}, "shortest_distances_of_other_pairs_Å": {"Ba–Sc": 3.52, "Ba–Rh": 3.52}, "lowest_mixture_of_other_formulas": [{"formula": "Ba6Rh5O16", "space_group": "Cmce", "share_of_atoms": 0.54, "formation_energy_eV_per_atom": -1.955, "structure_is_by_analogy": true}, {"formula": "BaSc2O4", "space_group": "C2/c", "share_of_atoms": 0.21, "formation_energy_eV_per_atom": -3.602, "structure_is_from": "the Materials Project"}, {"formula": "BaO2", "space_group": "I4/mmm", "share_of_atoms": 0.15, "formation_energy_eV_per_atom": -2.087, "structure_is_from": "the Materials Project"}, {"formula": "Sc2O3", "space_group": "Ia-3", "share_of_atoms": 0.1, "formation_energy_eV_per_atom": -3.857, "structure_is_from": "the Materials Project"}], "energy_above_that_mixture_meV_per_atom": -73}, "notes_on_the_results": {"notes": ["Through its 12 O, Ba shares faces with 6 Ba, 4 Sc and 4 Rh, and corners with 12 Ba. Through its 6 O, Sc shares faces with 8 Ba, and corners with 6 Rh. Through its 6 O, Rh shares faces with 8 Ba, and corners with 6 Sc.", "The relaxed crystal is itself among the listed phases, one from Alexandria.", "The Rh ions lie on a symmetry axis and, by a rough count from the net moment, may have their d level partly filled. Uniform strains that split it led to no clearly lower state, but no run started from a Jahn–Teller distortion that alternates from ion to ion. So r²SCAN could have missed a gap that needs such a distortion, or an order of the orbitals or charges."]}, "run_times": {"relaxation_and_ground_state": ["The learned potential PET-MAD, first guess at the structure, which DFT may not use (10 atoms): 11 s on 4 vCPUs (Intel Xeon).", "r²SCAN single point, 13 runs: from 7 s (10 atoms, 6×6×6 k-mesh, light settings) to 28 s (20 atoms, 108 k-points, spin-polarised, light settings) on 4 vCPUs (AMD EPYC), summing to 3.2 min.", "r²SCAN single point, 3 runs (spin-polarised): from 16 s (20 atoms, 392 k-points) to 57 s (40 atoms, 256 k-points) on 16 vCPUs (AMD EPYC), summing to 91 s.", "r²SCAN relaxation, 3 runs (spin-polarised): from 9 s (10 atoms, 7×7×7 k-mesh, 5 steps) to 57 s (40 atoms, 100 k-points, 5 steps) on 16 vCPUs (AMD EPYC), summing to 94 s.", "r²SCAN single point with band energies (10 atoms, 1,024 k-points, bands at 72 k-points, spin-polarised): 10 s on 16 vCPUs (AMD EPYC).", "r²SCAN single point with band energies (10 atoms, 1,024 k-points, bands at 3 k-points, spin-polarised): 21 s on 4 vCPUs (AMD EPYC).", "Together these used 67 vCPU-minutes."]}}